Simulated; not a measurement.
{"formula": "AgCuAl2Se4", "space_group": "I-42m", "property": "Seebeck coefficient against doping and temperature", "of": {"carriers": "electrons"}, "method": {"name": "Boltzmann equation at a constant relaxation time, on r²SCAN's bands with spin–orbit coupling", "program": "The DFT code and BoltzTraP2 26.3.1"}, "notes": ["BoltzTraP2 interpolated the bands from 124 k-points that symmetry leaves distinct, and misses further points near the edges by about 1 meV.", "Each mass is that of one parabolic band with as many electrons and the same conductivity or Seebeck coefficient.", "The values without an axis are for grains of all orientations side by side.", "While one sign of carrier conducts, the coefficient depends on how the relaxation time changes with energy, and not on its length. The second set of values has scattering in proportion to the density of states, which in doped crystals missed measurements by more, nearly always falling short, and sometimes had the wrong sign.", "The highest power factor is sought among the dopings of 10¹⁷ to 10²¹ per cm³ that give the coefficient the carriers' own sign, and leave the Fermi level within 0.5 eV of the gap.", "Doping only moves the Fermi level in the static crystal's bands, which is crude at 10²¹ per cm³. Phonon drag and polarons are left out, and whether the crystal can be so doped or so heated isn't calculated.", "The remaining notes are on the crystal's structure and ground state.", "r²SCAN puts Cu's and Ag's filled d levels too high, so such a compound's gap is typically 0.6 to 1.1 eV too narrow, and can close."], "caution": "Some of these results are doubtful; see the notes after them.", "structure": {"cell": {"a": 5.595, "c": 11.775}, "sites": [["Ag", "2a", 0, 0, 0], ["Cu", "2b", 0, 0, 0.5], ["Al", "4d", 0, 0.5, 0.25], ["Se", "8i", 0.2346, 0.2346, 0.368]], "relaxed_in": "r²SCAN", "starting_structure": "a calculated one from the Alexandria database"}, "values": {"net_doping_per_cm3": [1e+18, 1e+19, 1e+20, 1e+21], "seebeck_coefficient_microvolt_per_K": {"300 K": [-262, -100, -27, null], "600 K": [-354, -171, -55, null], "900 K": [-410, -222, -83, null]}, "seebeck_coefficient_with_scattering_by_density_of_states_microvolt_per_K": {"300 K": [-212, -63, -7, null], "600 K": [-297, -119, -16, null], "900 K": [-349, -162, -28, null]}, "seebeck_coefficient_by_axis_microvolt_per_K": {"a": {"300 K": [-262, -100, -27, null], "600 K": [-353, -170, -54, null], "900 K": [-409, -221, -83, null]}, "c": {"300 K": [-263, -101, -28, null], "600 K": [-355, -172, -56, null], "900 K": [-412, -223, -84, null]}}, "conductivity_over_relaxation_time_1e18_per_ohm_m_s": {"300 K": [0.17, 1.5, 11, null], "600 K": [0.15, 1.5, 11, null], "900 K": [0.14, 1.4, 11, null]}, "conductivity_over_relaxation_time_by_axis_1e18_per_ohm_m_s": {"a": {"300 K": [0.18, 1.7, 12, null], "600 K": [0.17, 1.6, 12, null], "900 K": [0.16, 1.5, 12, null]}, "c": {"300 K": [0.13, 1.2, 9.1, null], "600 K": [0.12, 1.2, 8.9, null], "900 K": [0.11, 1.1, 8.6, null]}}, "undoped_seebeck_coefficient_microvolt_per_K": {"600 K": -678, "900 K": -470}, "undoped_seebeck_coefficient_with_scattering_by_density_of_states_microvolt_per_K": {"600 K": -884, "900 K": -575}, "undoped_seebeck_coefficient_by_axis_microvolt_per_K": {"a": {"600 K": -701, "900 K": -475}, "c": {"600 K": -616, "900 K": -457}}, "undoped_conductivity_over_relaxation_time_1e18_per_ohm_m_s": {"600 K": 0.00017, "900 K": 0.011}, "undoped_conductivity_over_relaxation_time_by_axis_1e18_per_ohm_m_s": {"a": {"600 K": 0.00018, "900 K": 0.012}, "c": {"600 K": 0.00014, "900 K": 0.0086}}, "undoped_carriers_of_each_sign_per_cm3": {"600 K": 960000000000000.0, "900 K": 6.8e+16}, "fermi_level_above_the_conduction_band_bottom_eV": {"300 K": [-0.01, 0.09, 0.38, null], "600 K": [-0.08, 0.07, 0.38, null], "900 K": [-0.17, 0.03, 0.36, null]}, "conductivity_mass_in_electron_masses": {"300 K": [0.17, 0.18, 0.25, null], "600 K": [0.19, 0.19, 0.26, null], "900 K": [0.2, 0.21, 0.27, null]}, "seebeck_mass_in_electron_masses": {"300 K": [0.16, 0.17, 0.2, null], "600 K": [0.17, 0.17, 0.2, null], "900 K": [0.18, 0.18, 0.21, null]}, "highest_power_factor_over_relaxation_time_1e10_W_per_m_K2_s": {"300 K": 1.6, "600 K": 4.4, "900 K": 7.9}, "doping_at_that_power_factor_per_cm3": {"300 K": 6e+18, "600 K": 2e+19, "900 K": 4e+19}, "seebeck_coefficient_at_that_power_factor_microvolt_per_K": {"300 K": -134, "600 K": -137, "900 K": -134}, "gap_of_these_bands_eV": 1.06}, "ground_state": {"method": "r²SCAN", "program": "dft", "energy_above_hull_meV_per_atom": 34, "magnetic_order": "none"}, "notes_on_the_results": {"notes": ["The bands have a gap of 1.06 eV, against a gap of 1.09 eV without spin–orbit coupling.", "Within 0.3 eV of their bottom, the conduction bands have minima at Γ (one valley).", "The undoped values hang on the gap, and the coefficient above all on the assumption that electrons and holes have the same relaxation time. At 600 and 900 K they hold only for a perfect crystal, since a real one's defects can outnumber so few carriers. At 600 K the coefficient can be tens of μV/K off, since the sums count no state over 18 kT from the Fermi level. At 300 K the gap is too wide for the sums to give them.", "A null Seebeck coefficient at one doping is where the Fermi level would lie over 0.5 eV beyond the gap, which wasn't calculated."], "on_the_method": {"known_error": "In our only tests with gaps over 1 eV in r²SCAN, on three oxides and TiCoSb, whose gaps reach 2.2 eV, it fell short of all 14 measured coefficients, typically by a third."}}, "run_times": {"this_property": ["r²SCAN+SOC single point with band energies, 4 runs (8 atoms, 75 k-points): from 10 s (bands at 15 k-points) to 27 s (bands at 77 k-points) on 16 vCPUs (AMD EPYC), summing to 66 s.", "BoltzTraP2, band interpolation and Boltzmann transport (8 atoms, 14 bands, 124 irreducible k-points): 11 s on 4 vCPUs (AMD EPYC).", "BoltzTraP2, band interpolation and search for valleys (8 atoms, 14 bands, 124 irreducible k-points): 8 s on 4 vCPUs (AMD EPYC).", "Together these used 19 vCPU-minutes."]}}